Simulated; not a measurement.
{"material": "amorphous Be₀.₆Ta₀.₄O₁.₆ on GaN", "family": "amorphous insulators on GaN and silicon carbide", "design": {"channel": "GaN", "host": "Be", "guest": "Ta", "share": 0.4, "nitrogen": 0}, "what": "one periodic stack of amorphous Be₀.₆Ta₀.₄O₁.₆ and GaN(0001), with two interfaces", "formula": "Be27Ga120Ta18H18N120O81", "method": "Quenched from the melt with the learned potential PET-MAD, and partly relaxed in r²SCAN with the channel's inner planes held. The barriers use this stack's line-up, HSE06 edges for the channel, and dielectric-dependent PBE0 edges for the vibrating glass. The channel is two mirrored halves, whose backs are capped with hydrogen and face each other across a gap.", "check_against_measurements": {"summary": "Barriers for holes were compared with 18 photoemission values from three groups, mostly of simple oxides on GaN. A change of insulator within one group's values was 0.63 eV off, against 1.03 eV for predicting no change, but among the metal oxides alone it was hardly better than predicting no change. Barriers for electrons failed the same check (1.6 eV off, no better than no change), and oxynitrides, the interface's own dipole and the other properties are unchecked.", "properties": {"barrier for holes": {"bar": "missed, with an error in a change of 0.63 eV, where 0.5 was allowed and predicting no change gives 1.03", "least_change_taken_as_resolved": "0.65 eV"}}, "failed": {"barrier for electrons": "an error in a change of 1.63 eV, against a bar of 0.50 and 1.60 for predicting no change"}}, "known_limit": "Against 12 measured cases on GaN and SiC, ten of this method's conduction edges were within about 0.8 eV, as often high as low. MgO's was about 3 eV too low, and that of an oxide of Al and Ti 1.5 eV too high. So a change in the barrier for electrons between insulators was no better than predicting none.", "caveats": ["By our own rule, a cell is partly crystallised if its cations' strongest Bragg peak is over half a perfect crystal's. Glassy ones have 0.15 to 0.4 of it, and some lie between.", "The hybrid's gaps of these glasses can miss those of real films by about 2 eV either way. Silica's is 9.9 eV against a measured 8.9 (Afanas'ev and Stesmans, 2000), and MgO's barriers on GaN are 2.3 eV for holes and 0.1 for electrons, against a measured 1.2 and 2.8 (Supardan and colleagues, 2019)."], "quench_ps": 13.8, "partly_crystallised": false, "strongest_bragg_peak_of_the_cations": 0.231, "barriers_ev": {"electrons": 1.958, "holes": 1.11}, "r2scan_gap_at_one_k_point_ev": 2.335, "largest_force_left_ev_angstrom": 0.11, "structure_from_learned_potential": {"lattice_angstrom": [[9.567, 5.524, 0.0], [-9.567, 5.524, 0.0], [0.0, 0.0, 45.631]], "sites_fractional": [["Ga", 0.0067, 0.5014, 0.6164], ["Ga", 0.1667, 0.8374, 0.6136], ["Ga", 0.0063, 0.0053, 0.6166], ["Ga", 0.1665, 0.3321, 0.6128], ["Ga", 0.336, 0.6686, 0.6141], ["Ga", 0.3359, 0.1669, 0.6109], ["Ga", 0.5003, 0.4996, 0.6131], ["Ga", 0.6648, 0.8304, 0.6154], ["Ga", 0.5018, 0.9984, 0.6126], ["Ga", 0.6666, 0.3363, 0.6145], ["Ga", 0.8385, 0.6801, 0.6177], ["Ga", 0.8355, 0.1741, 0.6152], ["N", 0.1686, 0.6701, 0.6013], ["N", 0.3358, 0.9995, 0.5994], ["N", 0.1694, 0.1674, 0.5992], ["N", 0.3337, 0.5008, 0.6005], ["N", 0.5025, 0.8329, 0.5999], ["N", 0.5024, 0.3345, 0.5991], ["N", 0.6687, 0.6662, 0.6009], ["N", 0.8347, 0.0025, 0.6035], ["N", 0.6668, 0.1682, 0.6007], ["N", 0.8391, 0.5077, 0.604], ["N", 0.002, 0.8384, 0.6002], ["N", 0.0017, 0.3367, 0.5995], ["Ga", 0.1666, 0.6668, 0.5582], ["Ga", 0.3334, 0.9994, 0.5571], ["Ga", 0.1661, 0.1661, 0.5572], ["Ga", 0.3333, 0.4999, 0.5577], ["Ga", 0.5006, 0.8329, 0.5575], ["Ga", 0.5007, 0.3337, 0.557], ["Ga", 0.6678, 0.6668, 0.5582], ["Ga", 0.834, 0.0005, 0.5592], ["Ga", 0.6671, 0.1671, 0.5579], ["Ga", 0.835, 0.5022, 0.5594], ["Ga", 0.9998, 0.834, 0.5581], ["Ga", 1.0, 0.334, 0.5576], ["N", 0.0, 0.5, 0.5439], ["N", 0.1667, 0.8333, 0.5439], ["N", 0.0, 0.0, 0.5439], ["N", 0.1667, 0.3333, 0.5439], ["N", 0.3333, 0.6667, 0.5439], ["N", 0.3333, 0.1667, 0.5439], ["N", 0.5, 0.5, 0.5439], ["N", 0.6667, 0.8333, 0.5439], ["N", 0.5, 0.0, 0.5439], ["N", 0.6667, 0.3333, 0.5439], ["N", 0.8333, 0.6667, 0.5439], ["N", 0.8333, 0.1667, 0.5439], ["Ga", 0.0, 0.5, 0.501], ["Ga", 0.1667, 0.8333, 0.501], ["Ga", 0.0, 0.0, 0.501], ["Ga", 0.1667, 0.3333, 0.501], ["Ga", 0.3333, 0.6667, 0.501], ["Ga", 0.3333, 0.1667, 0.501], ["Ga", 0.5, 0.5, 0.501], ["Ga", 0.6667, 0.8333, 0.501], ["Ga", 0.5, 0.0, 0.501], ["Ga", 0.6667, 0.3333, 0.501], ["Ga", 0.8333, 0.6667, 0.501], ["Ga", 0.8333, 0.1667, 0.501], ["N", 0.1667, 0.6667, 0.487], ["N", 0.3333, 1.0, 0.487], ["N", 0.1667, 0.1667, 0.487], ["N", 0.3333, 0.5, 0.487], ["N", 0.5, 0.8333, 0.487], ["N", 0.5, 0.3333, 0.487], ["N", 0.6667, 0.6667, 0.487], ["N", 0.8333, 1.0, 0.487], ["N", 0.6667, 0.1667, 0.487], ["N", 0.8333, 0.5, 0.487], ["N", 0.0, 0.8333, 0.487], ["N", 1.0, 0.3333, 0.487], ["Ga", 0.1667, 0.6667, 0.4441], ["Ga", 0.3333, 1.0, 0.4441], ["Ga", 0.1667, 0.1667, 0.4441], ["Ga", 0.3333, 0.5, 0.4441], ["Ga", 0.5, 0.8333, 0.4441], ["Ga", 0.5, 0.3333, 0.4441], ["Ga", 0.6667, 0.6667, 0.4441], ["Ga", 0.8333, 1.0, 0.4441], ["Ga", 0.6667, 0.1667, 0.4441], ["Ga", 0.8333, 0.5, 0.4441], ["Ga", 0.0, 0.8333, 0.4441], ["Ga", 1.0, 0.3333, 0.4441], ["N", 0.0, 0.5, 0.4301], ["N", 0.1667, 0.8333, 0.4301], ["N", 0.0, 0.0, 0.4301], ["N", 0.1667, 0.3333, 0.4301], ["N", 0.3333, 0.6667, 0.4301], ["N", 0.3333, 0.1667, 0.4301], ["N", 0.5, 0.5, 0.4301], ["N", 0.6667, 0.8333, 0.4301], ["N", 0.5, 0.0, 0.4301], ["N", 0.6667, 0.3333, 0.4301], ["N", 0.8333, 0.6667, 0.4301], ["N", 0.8333, 0.1667, 0.4301], ["Ga", 0.0, 0.5, 0.3872], ["Ga", 0.1667, 0.8333, 0.3872], ["Ga", 0.0, 0.0, 0.3872], ["Ga", 0.1667, 0.3333, 0.3872], ["Ga", 0.3333, 0.6667, 0.3872], ["Ga", 0.3333, 0.1667, 0.3872], ["Ga", 0.5, 0.5, 0.3872], ["Ga", 0.6667, 0.8333, 0.3872], ["Ga", 0.5, 0.0, 0.3872], ["Ga", 0.6667, 0.3333, 0.3872], ["Ga", 0.8333, 0.6667, 0.3872], ["Ga", 0.8333, 0.1667, 0.3872], ["N", 0.1667, 0.6667, 0.3732], ["N", 0.3333, 1.0, 0.3732], ["N", 0.1667, 0.1667, 0.3732], ["N", 0.3333, 0.5, 0.3732], ["N", 0.5, 0.8333, 0.3732], ["N", 0.5, 0.3333, 0.3732], ["N", 0.6667, 0.6667, 0.3732], ["N", 0.8333, 1.0, 0.3732], ["N", 0.6667, 0.1667, 0.3732], ["N", 0.8333, 0.5, 0.3732], ["N", 0.0, 0.8333, 0.3732], ["N", 1.0, 0.3333, 0.3732], ["H", 0.3333, 1.0, 0.3508], ["H", 0.1667, 0.1667, 0.3508], ["H", 0.3333, 0.5, 0.3508], ["H", 0.5, 0.8333, 0.3508], ["H", 0.6667, 0.6667, 0.3508], ["H", 0.6667, 0.1667, 0.3508], ["H", 0.8333, 0.5, 0.3508], ["H", 0.0, 0.8333, 0.3508], ["H", 1.0, 0.3333, 0.3508], ["Ga", 0.9914, 0.4971, 0.9986], ["Ga", 0.166, 0.8306, 0.0006], ["Ga", 0.9967, 0.0057, 0.0011], ["Ga", 0.163, 0.3333, 0.0014], ["Ga", 0.3244, 0.6601, 0.9994], ["Ga", 0.3274, 0.1633, 0.0013], ["Ga", 0.4935, 0.4995, 0.0013], ["Ga", 0.6657, 0.8313, 0.0022], ["Ga", 0.4952, 1.0, 0.0004], ["Ga", 0.6619, 0.3297, 0.9995], ["Ga", 0.8279, 0.663, 0.9997], ["Ga", 0.8231, 0.1597, 0.9985], ["N", 0.1591, 0.6612, 0.0141], ["N", 0.3289, 0.9977, 0.0153], ["N", 0.1648, 0.168, 0.0154], ["N", 0.3287, 0.4995, 0.0151], ["N", 0.4938, 0.8293, 0.0124], ["N", 0.4953, 0.3323, 0.0131], ["N", 0.6628, 0.6628, 0.0151], ["N", 0.828, 0.9995, 0.0157], ["N", 0.6619, 0.1644, 0.0146], ["N", 0.8275, 0.4979, 0.0143], ["N", 0.9972, 0.8339, 0.0118], ["N", 0.9913, 0.3293, 0.0124], ["Ga", 0.1654, 0.6654, 0.0567], ["Ga", 0.3331, 0.9997, 0.0573], ["Ga", 0.1667, 0.167, 0.0574], ["Ga", 0.3329, 0.5003, 0.0573], ["Ga", 0.4989, 0.8328, 0.0563], ["Ga", 0.5, 0.3332, 0.0566], ["Ga", 0.6667, 0.6661, 0.0573], ["Ga", 0.8329, 0.0008, 0.0574], ["Ga", 0.6667, 0.1665, 0.0568], ["Ga", 0.8328, 0.4996, 0.0567], ["Ga", 0.9996, 0.8334, 0.0561], ["Ga", 0.998, 0.3326, 0.056], ["N", 0.0, 0.5, 0.0709], ["N", 0.1667, 0.8333, 0.0709], ["N", 0.0, 0.0, 0.0709], ["N", 0.1667, 0.3333, 0.0709], ["N", 0.3333, 0.6667, 0.0709], ["N", 0.3333, 0.1667, 0.0709], ["N", 0.5, 0.5, 0.0709], ["N", 0.6667, 0.8333, 0.0709], ["N", 0.5, 0.0, 0.0709], ["N", 0.6667, 0.3333, 0.0709], ["N", 0.8333, 0.6667, 0.0709], ["N", 0.8333, 0.1667, 0.0709], ["Ga", 0.0, 0.5, 0.1138], ["Ga", 0.1667, 0.8333, 0.1138], ["Ga", 0.0, 0.0, 0.1138], ["Ga", 0.1667, 0.3333, 0.1138], ["Ga", 0.3333, 0.6667, 0.1138], ["Ga", 0.3333, 0.1667, 0.1138], ["Ga", 0.5, 0.5, 0.1138], ["Ga", 0.6667, 0.8333, 0.1138], ["Ga", 0.5, 0.0, 0.1138], ["Ga", 0.6667, 0.3333, 0.1138], ["Ga", 0.8333, 0.6667, 0.1138], ["Ga", 0.8333, 0.1667, 0.1138], ["N", 0.1667, 0.6667, 0.1279], ["N", 0.3333, 1.0, 0.1279], ["N", 0.1667, 0.1667, 0.1279], ["N", 0.3333, 0.5, 0.1279], ["N", 0.5, 0.8333, 0.1279], ["N", 0.5, 0.3333, 0.1279], ["N", 0.6667, 0.6667, 0.1279], ["N", 0.8333, 1.0, 0.1279], ["N", 0.6667, 0.1667, 0.1279], ["N", 0.8333, 0.5, 0.1279], ["N", 0.0, 0.8333, 0.1279], ["N", 1.0, 0.3333, 0.1279], ["Ga", 0.1667, 0.6667, 0.1707], ["Ga", 0.3333, 1.0, 0.1707], ["Ga", 0.1667, 0.1667, 0.1707], ["Ga", 0.3333, 0.5, 0.1707], ["Ga", 0.5, 0.8333, 0.1707], ["Ga", 0.5, 0.3333, 0.1707], ["Ga", 0.6667, 0.6667, 0.1707], ["Ga", 0.8333, 1.0, 0.1707], ["Ga", 0.6667, 0.1667, 0.1707], ["Ga", 0.8333, 0.5, 0.1707], ["Ga", 0.0, 0.8333, 0.1707], ["Ga", 1.0, 0.3333, 0.1707], ["N", 0.0, 0.5, 0.1848], ["N", 0.1667, 0.8333, 0.1848], ["N", 0.0, 0.0, 0.1848], ["N", 0.1667, 0.3333, 0.1848], ["N", 0.3333, 0.6667, 0.1848], ["N", 0.3333, 0.1667, 0.1848], ["N", 0.5, 0.5, 0.1848], ["N", 0.6667, 0.8333, 0.1848], ["N", 0.5, 0.0, 0.1848], ["N", 0.6667, 0.3333, 0.1848], ["N", 0.8333, 0.6667, 0.1848], ["N", 0.8333, 0.1667, 0.1848], ["Ga", 0.0, 0.5, 0.2277], ["Ga", 0.1667, 0.8333, 0.2277], ["Ga", 0.0, 0.0, 0.2277], ["Ga", 0.1667, 0.3333, 0.2277], ["Ga", 0.3333, 0.6667, 0.2277], ["Ga", 0.3333, 0.1667, 0.2277], ["Ga", 0.5, 0.5, 0.2277], ["Ga", 0.6667, 0.8333, 0.2277], ["Ga", 0.5, 0.0, 0.2277], ["Ga", 0.6667, 0.3333, 0.2277], ["Ga", 0.8333, 0.6667, 0.2277], ["Ga", 0.8333, 0.1667, 0.2277], ["N", 0.1667, 0.6667, 0.2417], ["N", 0.3333, 1.0, 0.2417], ["N", 0.1667, 0.1667, 0.2417], ["N", 0.3333, 0.5, 0.2417], ["N", 0.5, 0.8333, 0.2417], ["N", 0.5, 0.3333, 0.2417], ["N", 0.6667, 0.6667, 0.2417], ["N", 0.8333, 1.0, 0.2417], ["N", 0.6667, 0.1667, 0.2417], ["N", 0.8333, 0.5, 0.2417], ["N", 0.0, 0.8333, 0.2417], ["N", 1.0, 0.3333, 0.2417], ["H", 0.3333, 1.0, 0.264], ["H", 0.1667, 0.1667, 0.264], ["H", 0.3333, 0.5, 0.264], ["H", 0.5, 0.8333, 0.264], ["H", 0.6667, 0.6667, 0.264], ["H", 0.6667, 0.1667, 0.264], ["H", 0.8333, 0.5, 0.264], ["H", 0.0, 0.8333, 0.264], ["H", 1.0, 0.3333, 0.264], ["Be", 0.9304, 0.6729, 0.8747], ["Be", 0.2419, 0.037, 0.8505], ["O", 0.9555, 0.6072, 0.8465], ["O", 0.0555, 0.4941, 0.6562], ["O", 0.9221, 0.0783, 0.8677], ["O", 0.8644, 0.7587, 0.6554], ["O", 0.6244, 0.0736, 0.7447], ["O", 0.0388, 0.3349, 0.6997], ["O", 0.6705, 0.3177, 0.9597], ["O", 0.4595, 0.3435, 0.7987], ["Be", 0.2636, 0.7405, 0.9442], ["Be", 0.8312, 0.9936, 0.9505], ["O", 0.1852, 0.3199, 0.8485], ["Ta", 0.8224, 0.4855, 0.9328], ["O", 0.5498, 0.8972, 0.7934], ["O", 0.7381, 0.0987, 0.83], ["Ta", 0.3054, 0.005, 0.9357], ["O", 0.1405, 0.9605, 0.9152], ["O", 0.6479, 0.3235, 0.6549], ["O", 0.7745, 0.1093, 0.9587], ["O", 0.7908, 0.315, 0.7028], ["Be", 0.5595, 0.4599, 0.8865], ["O", 0.9871, 0.0627, 0.9636], ["O", 0.5897, 0.7352, 0.9092], ["O", 0.5273, 0.6417, 0.7992], ["O", 0.4602, 0.2045, 0.7491], ["O", 0.0879, 0.2921, 0.7614], ["Ta", 0.4839, 0.3325, 0.6793], ["O", 0.9989, 0.3747, 0.8081], ["O", 0.4881, 0.5387, 0.9609], ["O", 0.2105, 0.8299, 0.9609], ["Be", 0.4875, 0.7341, 0.6711], ["O", 0.4885, 0.4611, 0.6528], ["O", 0.6438, 0.8119, 0.7532], ["O", 0.8192, 0.073, 0.7738], ["O", 0.4946, 0.166, 0.6955], ["O", 0.8375, 0.944, 0.9172], ["Be", 0.6829, 0.8964, 0.9065], ["O", 0.1689, 0.8656, 0.6543], ["O", 0.6411, 0.0079, 0.908], ["Ta", 0.9843, 0.0787, 0.7695], ["Ta", 0.642, 0.6566, 0.9389], ["O", 0.2665, 0.1207, 0.8225], ["O", 0.026, 0.1255, 0.8127], ["O", 0.2915, 0.9027, 0.7081], ["O", 0.8496, 0.2369, 0.6534], ["Ta", 0.9233, 0.1968, 0.8386], ["O", 0.4739, 0.967, 0.6532], ["O", 0.2877, 0.63, 0.959], ["Be", 0.0999, 0.1957, 0.9479], ["O", 0.7461, 0.5546, 0.802], ["O", 0.2773, 0.2547, 0.6945], ["O", 0.504, 0.8822, 0.8522], ["Be", 0.0262, 0.8758, 0.6695], ["O", 0.3201, 0.8225, 0.9146], ["O", 0.7749, 0.8321, 0.7049], ["Ta", 0.5762, 0.5197, 0.8155], ["O", 0.9, 0.589, 0.7086], ["Ta", 0.9899, 0.4887, 0.7135], ["Be", 0.7562, 0.5652, 0.7192], ["Be", 0.7503, 0.5192, 0.7698], ["O", 0.2671, 0.9177, 0.8582], ["O", 0.5916, 0.5227, 0.8558], ["Be", 0.0307, 0.3829, 0.7752], ["O", 0.4654, 0.1156, 0.9126], ["O", 0.1734, 0.6626, 0.8059], ["O", 0.7959, 0.6319, 0.959], ["Be", 0.3464, 0.6429, 0.7237], ["Ta", 0.6308, 0.2323, 0.7324], ["O", 0.4865, 0.7325, 0.7044], ["Ta", 0.2717, 0.7919, 0.7766], ["Ta", 0.3486, 0.997, 0.674], ["O", 0.2588, 0.4751, 0.91], ["O", 0.3371, 0.1578, 0.6524], ["O", 0.1295, 0.2875, 0.6518], ["O", 0.2234, 0.6309, 0.8618], ["O", 0.4082, 0.3413, 0.891], ["Be", 0.1698, 0.1764, 0.6648], ["Be", 0.7588, 0.7913, 0.6721], ["O", 0.7323, 0.3798, 0.7578], ["Ta", 0.1618, 0.2987, 0.7217], ["Be", 0.9379, 0.9232, 0.7192], ["Be", 0.201, 0.6016, 0.6706], ["O", 0.6326, 0.7884, 0.655], ["O", 0.7398, 0.6214, 0.7485], ["Be", 0.0148, 0.3251, 0.664], ["O", 0.6138, 0.444, 0.7063], ["O", 0.1855, 0.6164, 0.7039], ["Be", 0.5204, 0.7527, 0.7778], ["O", 0.9335, 0.6054, 0.9038], ["O", 0.7142, 0.8326, 0.9631], ["Ta", 0.2363, 0.3243, 0.8885], ["O", 0.1577, 0.0938, 0.8666], ["O", 0.1054, 0.1837, 0.9144], ["O", 0.139, 0.783, 0.7519], ["O", 0.3669, 0.7142, 0.7568], ["Be", 0.256, 0.4878, 0.9439], ["O", 0.1792, 0.3444, 0.9611], ["O", 0.0079, 0.0934, 0.7248], ["O", 0.299, 0.4802, 0.7265], ["Ta", 0.342, 0.8171, 0.873], ["Be", 0.5965, 0.9575, 0.8246], ["Ta", 0.6407, 0.1426, 0.9318], ["Be", 0.7545, 0.2833, 0.6696], ["Be", 0.6305, 0.7982, 0.7193], ["O", 0.9134, 0.8895, 0.7578], ["Be", 0.1412, 0.8497, 0.7215], ["O", 0.4842, 0.0223, 0.9605], ["O", 0.0529, 0.0247, 0.6561], ["O", 0.0432, 0.8839, 0.7042], ["Ta", 0.3503, 0.1554, 0.7833], ["Ta", 0.059, 0.5279, 0.8381], ["O", 0.7653, 0.3135, 0.9117], ["Be", 0.1623, 0.1727, 0.8346], ["O", 0.3508, 0.9818, 0.7883], ["O", 0.2957, 0.1299, 0.9615], ["O", 0.011, 0.4738, 0.7523], ["O", 0.6595, 0.5208, 0.9139], ["Be", 0.7609, 0.7671, 0.7551], ["O", 0.9653, 0.3606, 0.8614], ["O", 0.3423, 0.6672, 0.6546], ["O", 0.1944, 0.1304, 0.7648], ["Be", 0.6584, 0.9822, 0.7672], ["O", 0.9259, 0.8104, 0.8747], ["O", 0.9627, 0.504, 0.9588], ["Ta", 0.9964, 0.98, 0.8928]]}, "structure_after_r2scan": {"lattice_angstrom": [[9.567, 5.524, 0.0], [-9.567, 5.524, 0.0], [0.0, 0.0, 45.631]], "sites_fractional": [["Ga", 0.0087, 0.5022, 0.6165], ["Ga", 0.1687, 0.8381, 0.6139], ["Ga", 0.0084, 0.0061, 0.6165], ["Ga", 0.1683, 0.3327, 0.6129], ["Ga", 0.3379, 0.669, 0.6143], ["Ga", 0.3384, 0.1674, 0.6112], ["Ga", 0.5024, 0.5002, 0.6135], ["Ga", 0.6668, 0.8314, 0.6154], ["Ga", 0.5033, 0.9986, 0.6131], ["Ga", 0.6687, 0.337, 0.6146], ["Ga", 0.8404, 0.681, 0.6178], ["Ga", 0.8375, 0.1749, 0.6153], ["N", 0.1707, 0.671, 0.6014], ["N", 0.3377, 1.0, 0.5995], ["N", 0.1719, 0.1683, 0.5994], ["N", 0.3358, 0.5013, 0.6006], ["N", 0.5041, 0.8336, 0.6], ["N", 0.5043, 0.3353, 0.5993], ["N", 0.6704, 0.667, 0.601], ["N", 0.8368, 0.0035, 0.6034], ["N", 0.6684, 0.1686, 0.6009], ["N", 0.841, 0.5085, 0.6041], ["N", 0.0043, 0.8393, 0.6003], ["N", 0.0037, 0.3374, 0.5995], ["Ga", 0.1668, 0.667, 0.5584], ["Ga", 0.3336, 0.9994, 0.5572], ["Ga", 0.1665, 0.1663, 0.5573], ["Ga", 0.3335, 0.5, 0.5579], ["Ga", 0.5007, 0.8331, 0.5576], ["Ga", 0.5009, 0.3338, 0.5572], ["Ga", 0.6679, 0.6668, 0.5583], ["Ga", 0.8342, 0.0007, 0.5592], ["Ga", 0.6671, 0.167, 0.558], ["Ga", 0.8353, 0.5025, 0.5595], ["Ga", 0.0001, 0.8341, 0.5581], ["Ga", 0.0002, 0.3341, 0.5576], ["N", 0.0, 0.5, 0.5439], ["N", 0.1667, 0.8333, 0.5439], ["N", 0.0, 0.0, 0.5439], ["N", 0.1667, 0.3333, 0.5439], ["N", 0.3333, 0.6667, 0.5439], ["N", 0.3333, 0.1667, 0.5439], ["N", 0.5, 0.5, 0.5439], ["N", 0.6667, 0.8333, 0.5439], ["N", 0.5, 0.0, 0.5439], ["N", 0.6667, 0.3333, 0.5439], ["N", 0.8333, 0.6667, 0.5439], ["N", 0.8333, 0.1667, 0.5439], ["Ga", 0.0, 0.5, 0.501], ["Ga", 0.1667, 0.8333, 0.501], ["Ga", 0.0, 0.0, 0.501], ["Ga", 0.1667, 0.3333, 0.501], ["Ga", 0.3333, 0.6667, 0.501], ["Ga", 0.3333, 0.1667, 0.501], ["Ga", 0.5, 0.5, 0.501], ["Ga", 0.6667, 0.8333, 0.501], ["Ga", 0.5, 0.0, 0.501], ["Ga", 0.6667, 0.3333, 0.501], ["Ga", 0.8333, 0.6667, 0.501], ["Ga", 0.8333, 0.1667, 0.501], ["N", 0.1667, 0.6667, 0.487], ["N", 0.3333, 1.0, 0.487], ["N", 0.1667, 0.1667, 0.487], ["N", 0.3333, 0.5, 0.487], ["N", 0.5, 0.8333, 0.487], ["N", 0.5, 0.3333, 0.487], ["N", 0.6667, 0.6667, 0.487], ["N", 0.8333, 1.0, 0.487], ["N", 0.6667, 0.1667, 0.487], ["N", 0.8333, 0.5, 0.487], ["N", 0.0, 0.8333, 0.487], ["N", 1.0, 0.3333, 0.487], ["Ga", 0.1667, 0.6667, 0.4441], ["Ga", 0.3333, 1.0, 0.4441], ["Ga", 0.1667, 0.1667, 0.4441], ["Ga", 0.3333, 0.5, 0.4441], ["Ga", 0.5, 0.8333, 0.4441], ["Ga", 0.5, 0.3333, 0.4441], ["Ga", 0.6667, 0.6667, 0.4441], ["Ga", 0.8333, 1.0, 0.4441], ["Ga", 0.6667, 0.1667, 0.4441], ["Ga", 0.8333, 0.5, 0.4441], ["Ga", 0.0, 0.8333, 0.4441], ["Ga", 1.0, 0.3333, 0.4441], ["N", 0.0, 0.5, 0.4301], ["N", 0.1667, 0.8333, 0.4301], ["N", 0.0, 0.0, 0.4301], ["N", 0.1667, 0.3333, 0.4301], ["N", 0.3333, 0.6667, 0.4301], ["N", 0.3333, 0.1667, 0.4301], ["N", 0.5, 0.5, 0.4301], ["N", 0.6667, 0.8333, 0.4301], ["N", 0.5, 0.0, 0.4301], ["N", 0.6667, 0.3333, 0.4301], ["N", 0.8333, 0.6667, 0.4301], ["N", 0.8333, 0.1667, 0.4301], ["Ga", 0.0, 0.5, 0.3872], ["Ga", 0.1667, 0.8333, 0.3872], ["Ga", 0.0, 0.0, 0.3872], ["Ga", 0.1667, 0.3333, 0.3872], ["Ga", 0.3333, 0.6667, 0.3872], ["Ga", 0.3333, 0.1667, 0.3872], ["Ga", 0.5, 0.5, 0.3872], ["Ga", 0.6667, 0.8333, 0.3872], ["Ga", 0.5, 0.0, 0.3872], ["Ga", 0.6667, 0.3333, 0.3872], ["Ga", 0.8333, 0.6667, 0.3872], ["Ga", 0.8333, 0.1667, 0.3872], ["N", 0.1667, 0.6667, 0.3732], ["N", 0.3333, 1.0, 0.3732], ["N", 0.1667, 0.1667, 0.3732], ["N", 0.3333, 0.5, 0.3732], ["N", 0.5, 0.8333, 0.3732], ["N", 0.5, 0.3333, 0.3732], ["N", 0.6667, 0.6667, 0.3732], ["N", 0.8333, 1.0, 0.3732], ["N", 0.6667, 0.1667, 0.3732], ["N", 0.8333, 0.5, 0.3732], ["N", 0.0, 0.8333, 0.3732], ["N", 1.0, 0.3333, 0.3732], ["H", 0.3333, 1.0, 0.3508], ["H", 0.1667, 0.1667, 0.3508], ["H", 0.3333, 0.5, 0.3508], ["H", 0.5, 0.8333, 0.3508], ["H", 0.6667, 0.6667, 0.3508], ["H", 0.6667, 0.1667, 0.3508], ["H", 0.8333, 0.5, 0.3508], ["H", 0.0, 0.8333, 0.3508], ["H", 1.0, 0.3333, 0.3508], ["Ga", 0.9926, 0.4971, 0.9988], ["Ga", 0.1673, 0.8301, 0.0007], ["Ga", 0.9978, 0.0051, 0.0011], ["Ga", 0.1639, 0.3328, 0.0013], ["Ga", 0.3252, 0.6592, 0.9993], ["Ga", 0.328, 0.1624, 0.0011], ["Ga", 0.4949, 0.4994, 0.0012], ["Ga", 0.6671, 0.8312, 0.002], ["Ga", 0.4965, 0.0001, 0.0005], ["Ga", 0.6634, 0.3295, 0.9994], ["Ga", 0.8288, 0.6624, 0.9998], ["Ga", 0.8241, 0.1593, 0.9985], ["N", 0.1604, 0.6607, 0.0142], ["N", 0.3301, 0.9975, 0.0153], ["N", 0.1658, 0.1677, 0.0153], ["N", 0.33, 0.4991, 0.015], ["N", 0.495, 0.829, 0.0123], ["N", 0.4963, 0.3319, 0.0129], ["N", 0.664, 0.6627, 0.0151], ["N", 0.8291, 0.9992, 0.0157], ["N", 0.6633, 0.1645, 0.0146], ["N", 0.8285, 0.4976, 0.0144], ["N", 0.9982, 0.8333, 0.0119], ["N", 0.9924, 0.3292, 0.0125], ["Ga", 0.1656, 0.6653, 0.0567], ["Ga", 0.3332, 0.9998, 0.0574], ["Ga", 0.1668, 0.1671, 0.0574], ["Ga", 0.333, 0.5002, 0.0573], ["Ga", 0.499, 0.8327, 0.0562], ["Ga", 0.5, 0.3332, 0.0564], ["Ga", 0.6667, 0.6661, 0.0573], ["Ga", 0.8329, 0.0008, 0.0574], ["Ga", 0.6668, 0.1666, 0.0568], ["Ga", 0.8328, 0.4996, 0.0567], ["Ga", 0.9997, 0.8333, 0.0561], ["Ga", 0.9981, 0.3326, 0.056], ["N", 0.0, 0.5, 0.0709], ["N", 0.1667, 0.8333, 0.0709], ["N", 0.0, 0.0, 0.0709], ["N", 0.1667, 0.3333, 0.0709], ["N", 0.3333, 0.6667, 0.0709], ["N", 0.3333, 0.1667, 0.0709], ["N", 0.5, 0.5, 0.0709], ["N", 0.6667, 0.8333, 0.0709], ["N", 0.5, 0.0, 0.0709], ["N", 0.6667, 0.3333, 0.0709], ["N", 0.8333, 0.6667, 0.0709], ["N", 0.8333, 0.1667, 0.0709], ["Ga", 0.0, 0.5, 0.1138], ["Ga", 0.1667, 0.8333, 0.1138], ["Ga", 0.0, 0.0, 0.1138], ["Ga", 0.1667, 0.3333, 0.1138], ["Ga", 0.3333, 0.6667, 0.1138], ["Ga", 0.3333, 0.1667, 0.1138], ["Ga", 0.5, 0.5, 0.1138], ["Ga", 0.6667, 0.8333, 0.1138], ["Ga", 0.5, 0.0, 0.1138], ["Ga", 0.6667, 0.3333, 0.1138], ["Ga", 0.8333, 0.6667, 0.1138], ["Ga", 0.8333, 0.1667, 0.1138], ["N", 0.1667, 0.6667, 0.1279], ["N", 0.3333, 1.0, 0.1279], ["N", 0.1667, 0.1667, 0.1279], ["N", 0.3333, 0.5, 0.1279], ["N", 0.5, 0.8333, 0.1279], ["N", 0.5, 0.3333, 0.1279], ["N", 0.6667, 0.6667, 0.1279], ["N", 0.8333, 1.0, 0.1279], ["N", 0.6667, 0.1667, 0.1279], ["N", 0.8333, 0.5, 0.1279], ["N", 0.0, 0.8333, 0.1279], ["N", 1.0, 0.3333, 0.1279], ["Ga", 0.1667, 0.6667, 0.1707], ["Ga", 0.3333, 1.0, 0.1707], ["Ga", 0.1667, 0.1667, 0.1707], ["Ga", 0.3333, 0.5, 0.1707], ["Ga", 0.5, 0.8333, 0.1707], ["Ga", 0.5, 0.3333, 0.1707], ["Ga", 0.6667, 0.6667, 0.1707], ["Ga", 0.8333, 1.0, 0.1707], ["Ga", 0.6667, 0.1667, 0.1707], ["Ga", 0.8333, 0.5, 0.1707], ["Ga", 0.0, 0.8333, 0.1707], ["Ga", 1.0, 0.3333, 0.1707], ["N", 0.0, 0.5, 0.1848], ["N", 0.1667, 0.8333, 0.1848], ["N", 0.0, 0.0, 0.1848], ["N", 0.1667, 0.3333, 0.1848], ["N", 0.3333, 0.6667, 0.1848], ["N", 0.3333, 0.1667, 0.1848], ["N", 0.5, 0.5, 0.1848], ["N", 0.6667, 0.8333, 0.1848], ["N", 0.5, 0.0, 0.1848], ["N", 0.6667, 0.3333, 0.1848], ["N", 0.8333, 0.6667, 0.1848], ["N", 0.8333, 0.1667, 0.1848], ["Ga", 0.0, 0.5, 0.2277], ["Ga", 0.1667, 0.8333, 0.2277], ["Ga", 0.0, 0.0, 0.2277], ["Ga", 0.1667, 0.3333, 0.2277], ["Ga", 0.3333, 0.6667, 0.2277], ["Ga", 0.3333, 0.1667, 0.2277], ["Ga", 0.5, 0.5, 0.2277], ["Ga", 0.6667, 0.8333, 0.2277], ["Ga", 0.5, 0.0, 0.2277], ["Ga", 0.6667, 0.3333, 0.2277], ["Ga", 0.8333, 0.6667, 0.2277], ["Ga", 0.8333, 0.1667, 0.2277], ["N", 0.1667, 0.6667, 0.2417], ["N", 0.3333, 1.0, 0.2417], ["N", 0.1667, 0.1667, 0.2417], ["N", 0.3333, 0.5, 0.2417], ["N", 0.5, 0.8333, 0.2417], ["N", 0.5, 0.3333, 0.2417], ["N", 0.6667, 0.6667, 0.2417], ["N", 0.8333, 1.0, 0.2417], ["N", 0.6667, 0.1667, 0.2417], ["N", 0.8333, 0.5, 0.2417], ["N", 0.0, 0.8333, 0.2417], ["N", 1.0, 0.3333, 0.2417], ["H", 0.3333, 1.0, 0.264], ["H", 0.1667, 0.1667, 0.264], ["H", 0.3333, 0.5, 0.264], ["H", 0.5, 0.8333, 0.264], ["H", 0.6667, 0.6667, 0.264], ["H", 0.6667, 0.1667, 0.264], ["H", 0.8333, 0.5, 0.264], ["H", 0.0, 0.8333, 0.264], ["H", 1.0, 0.3333, 0.264], ["Be", 0.9347, 0.6723, 0.8748], ["Be", 0.2497, 0.0384, 0.851], ["O", 0.9582, 0.6045, 0.847], ["O", 0.0585, 0.4955, 0.6562], ["O", 0.9304, 0.0803, 0.8674], ["O", 0.8672, 0.7615, 0.6554], ["O", 0.6341, 0.0782, 0.7451], ["O", 0.0443, 0.339, 0.6999], ["O", 0.6727, 0.3172, 0.9596], ["O", 0.4605, 0.3447, 0.7985], ["Be", 0.2643, 0.7383, 0.9443], ["Be", 0.834, 0.9932, 0.9504], ["O", 0.1945, 0.3218, 0.8481], ["Ta", 0.826, 0.4848, 0.9328], ["O", 0.5614, 0.9019, 0.7939], ["O", 0.743, 0.101, 0.8308], ["Ta", 0.307, 0.0019, 0.9358], ["O", 0.1416, 0.9563, 0.9153], ["O", 0.6517, 0.3246, 0.6551], ["O", 0.7763, 0.108, 0.9587], ["O", 0.7958, 0.3179, 0.7026], ["Be", 0.562, 0.4608, 0.8863], ["O", 0.9891, 0.0615, 0.9636], ["O", 0.5921, 0.7338, 0.9091], ["O", 0.5266, 0.6425, 0.7988], ["O", 0.4683, 0.2065, 0.7499], ["O", 0.0978, 0.2956, 0.7615], ["Ta", 0.4895, 0.334, 0.6794], ["O", 0.0055, 0.3745, 0.808], ["O", 0.4917, 0.5383, 0.9609], ["O", 0.2134, 0.8287, 0.9614], ["Be", 0.4911, 0.7403, 0.6711], ["O", 0.493, 0.4627, 0.653], ["O", 0.6497, 0.8167, 0.7531], ["O", 0.8282, 0.0783, 0.7748], ["O", 0.4997, 0.1677, 0.6959], ["O", 0.8406, 0.9439, 0.917], ["Be", 0.6858, 0.8946, 0.9065], ["O", 0.1721, 0.8664, 0.6545], ["O", 0.6413, 0.0041, 0.9083], ["Ta", 0.9914, 0.0816, 0.7695], ["Ta", 0.6456, 0.6558, 0.9388], ["O", 0.2727, 0.1196, 0.8228], ["O", 0.0337, 0.1256, 0.8128], ["O", 0.2944, 0.9078, 0.7089], ["O", 0.8532, 0.238, 0.6536], ["Ta", 0.9291, 0.198, 0.8382], ["O", 0.4774, 0.9671, 0.6537], ["O", 0.2872, 0.6267, 0.9589], ["Be", 0.1028, 0.1939, 0.9479], ["O", 0.746, 0.5575, 0.8019], ["O", 0.2805, 0.2554, 0.6944], ["O", 0.5118, 0.8792, 0.8526], ["Be", 0.0292, 0.878, 0.6693], ["O", 0.3229, 0.8208, 0.915], ["O", 0.7802, 0.8407, 0.7045], ["Ta", 0.5754, 0.5212, 0.8152], ["O", 0.905, 0.592, 0.7084], ["Ta", 0.9945, 0.4914, 0.7137], ["Be", 0.7615, 0.5674, 0.7191], ["Be", 0.754, 0.5236, 0.7698], ["O", 0.2766, 0.9208, 0.8591], ["O", 0.5901, 0.5233, 0.8556], ["Be", 0.0404, 0.386, 0.7753], ["O", 0.4677, 0.1146, 0.9128], ["O", 0.1736, 0.6606, 0.8054], ["O", 0.798, 0.6307, 0.9592], ["Be", 0.3545, 0.648, 0.7239], ["Ta", 0.6374, 0.2353, 0.7328], ["O", 0.4918, 0.7392, 0.7043], ["Ta", 0.2679, 0.7887, 0.7757], ["Ta", 0.3519, 0.9982, 0.6744], ["O", 0.2602, 0.4705, 0.9098], ["O", 0.3453, 0.1589, 0.6525], ["O", 0.1325, 0.2903, 0.652], ["O", 0.2284, 0.6342, 0.8619], ["O", 0.4127, 0.3397, 0.8918], ["Be", 0.1691, 0.179, 0.6652], ["Be", 0.7624, 0.7959, 0.672], ["O", 0.7399, 0.3857, 0.7574], ["Ta", 0.1692, 0.3044, 0.7217], ["Be", 0.9424, 0.9294, 0.7188], ["Be", 0.2037, 0.6033, 0.6706], ["O", 0.6358, 0.7927, 0.655], ["O", 0.7452, 0.6256, 0.7481], ["Be", 0.018, 0.3279, 0.6643], ["O", 0.6186, 0.4447, 0.7066], ["O", 0.1891, 0.6193, 0.7038], ["Be", 0.5261, 0.7576, 0.778], ["O", 0.9376, 0.6063, 0.9041], ["O", 0.7176, 0.8322, 0.963], ["Ta", 0.2404, 0.3206, 0.8883], ["O", 0.1655, 0.0959, 0.8671], ["O", 0.1094, 0.1807, 0.9146], ["O", 0.1334, 0.778, 0.7512], ["O", 0.3715, 0.7187, 0.7566], ["Be", 0.2558, 0.4849, 0.9436], ["O", 0.1808, 0.3425, 0.9611], ["O", 0.0141, 0.0988, 0.7247], ["O", 0.307, 0.4851, 0.7261], ["Ta", 0.3507, 0.8191, 0.8734], ["Be", 0.6041, 0.9587, 0.8252], ["Ta", 0.6427, 0.1416, 0.9317], ["Be", 0.7582, 0.2842, 0.6698], ["Be", 0.6363, 0.8067, 0.7191], ["O", 0.9185, 0.8931, 0.7574], ["Be", 0.1415, 0.8508, 0.7213], ["O", 0.4873, 0.0229, 0.9607], ["O", 0.0571, 0.0273, 0.6559], ["O", 0.0459, 0.8871, 0.7039], ["Ta", 0.3543, 0.1547, 0.7835], ["Ta", 0.0643, 0.5283, 0.8383], ["O", 0.7693, 0.3123, 0.9117], ["Be", 0.1697, 0.1743, 0.8345], ["O", 0.3506, 0.9779, 0.7876], ["O", 0.2953, 0.1261, 0.9615], ["O", 0.018, 0.4748, 0.7523], ["O", 0.6635, 0.5211, 0.9135], ["Be", 0.7656, 0.7708, 0.7545], ["O", 0.9726, 0.3604, 0.8616], ["O", 0.3452, 0.6688, 0.6547], ["O", 0.2006, 0.1311, 0.7645], ["Be", 0.6676, 0.9868, 0.7678], ["O", 0.9302, 0.8097, 0.8746], ["O", 0.9652, 0.5035, 0.959], ["Ta", 0.0008, 0.9797, 0.8926]]}, "definitions": "The barrier for holes is the channel's valence edge less the insulator's, and that for electrons is the insulator's conduction edge less the channel's. By our own rule, the glass's valence edge passes over one filled level for every 20 anions, which in oxides usually puts it 0.2 to 0.7 eV under the highest, and with nitrogen can put it further. Its conduction edge passes over up to as many empty levels that are spread over fewer than ten atoms.", "run_times": ["r²SCAN and HSE06 on the channel's crystal (4 atoms): 11 s on 16 vCPUs (Intel Xeon).", "melt, quench and vibrations of the glass with PET-MAD, 6 runs (117 atoms): 2,863 to 4,003 s each on 4 vCPUs (AMD EPYC).", "r²SCAN relaxation of the glass in the DFT code, 6 runs (117 atoms): 340 to 501 s each on 16 vCPUs (AMD EPYC, Intel Xeon).", "levels of the glass in the DFT code, once with HSE06 and twice with dielectric-dependent PBE0, 6 runs (117 atoms): 192 to 860 s each on 16 vCPUs (AMD EPYC, Intel Xeon).", "melt and quench of the insulator on the channel with PET-MAD, 10 runs (294 atoms): 1,228 to 2,573 s each on 16 vCPUs (AMD EPYC).", "r²SCAN relaxation of the stack in the DFT code, 10 runs (384 atoms): 313 to 788 s each on 16 vCPUs (AMD EPYC, Intel Xeon)."]}